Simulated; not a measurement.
{"formula": "CdS", "space_group": "P6_3mc", "property": "point defect", "of": {"defect": "interstitial Cd"}, "method": {"name": "DD-RSH-CAM supercell at one k-point, with the atoms held where r²SCAN+rVV10 left them after a search in PBEsol, and corrected for its size", "program": "VASP 6.6.1, with our DFT code for the band gap and the permittivities, and pydefect 0.10.1 for the correction", "known_error": "This sort of defect wasn't checked systematically, but donors' levels deeper than 0.1 eV were 0.4 eV from measured ones on average, and anion vacancies' 0.2 eV."}, "notes": ["Charges from +2 to 0 were calculated, in a supercell of 56 atoms whose images lie 11.0 Å apart. There, at one mean-value k-point, away from Γ, VASP relaxed nine defect structures with PBEsol, and then, with r²SCAN+rVV10, the best at each charge that the defect held. A relaxation stops, often at its first step in the second functional, once it is predicted to gain under 4 meV more in the first or 8 meV in the second, and that gain is counted. One that runs out of steps may have up to 50 meV left. The size correction (after Kumagai and Oba) uses a static permittivity of 8.7 to 9.0 by axis.", "Each charge's spin was chosen at a k-point that splits degenerate levels, and in PBEsol unless another came close there, so a higher one may be the true one. Only its likeliest places were calculated, so a lower one may have been missed. Only the nearest neighbours are listed, so longer bonds may be left out.", "The remaining notes are on the crystal's structure and ground state.", "A crystal with this formula and space group has been made, but this one began from another, predicted structure, and needn't have the same arrangement of atoms.", "The gap in r²SCAN+rVV10 is typically 20 to 30% too narrow, by our tests."], "caution": "Some of these results are doubtful; see the notes after them.", "values": {"host_band_gap_eV": 2.77, "stable_charges": [2, 1, 0], "further_charges_may_be_stable": true, "transition_levels": [{"charges": "+2/+1", "above_valence_band_eV": 2.42, "below_conduction_band_eV": 0.35}, {"charges": "+1/0", "above_valence_band_eV": 2.63, "below_conduction_band_eV": 0.15}]}, "structure": {"cell": {"a": 4.141, "c": 13.489}, "sites": [["Cd", "2a", 0, 0, 0], ["Cd", "2b", "1/3", "2/3", 0.2502], ["S", "2a", 0, 0, 0.188], ["S", "2b", "1/3", "2/3", 0.4382]], "relaxed_in": "r²SCAN+rVV10", "starting_structure": "a calculated one from the Alexandria database"}, "ground_state": {"method": "r²SCAN+rVV10", "program": "our DFT code", "energy_above_hull_meV_per_atom": 0, "magnetic_order": "none"}, "notes_on_the_results": {"notes": ["VASP then ran DD-RSH-CAM on three of the defect's structures and on the perfect cell, with the atoms held. Those are the states that were stable in r²SCAN or might become so, and the hybrid hasn't tested any other charge. The valence-band top is the perfect cell's highest level, moved by r²SCAN's step from its k-point to the true top, and the gap of 2.8 eV is DD-RSH-CAM's by our DFT code. DD-RSH-CAM's share of exact exchange falls from 100% at short range to 18% at long range, which is the inverse of the crystal's electronic permittivity, and is half way between at 0.4 Å.", "As the Fermi level rises through the gap, the defect's charge goes from +2 to +1, then 0. (+2/+1) lies 2.42 eV above the valence-band top and 0.35 eV below the conduction-band bottom. (+1/0) lies 2.63 eV above the valence-band top and 0.15 eV below the conduction-band bottom. No negative state was found to be stable in the gap.", "Counting from the valence-band top, the study from r²SCAN+rVV10's energies, in HSE06's gap of 2.2 eV, has (+2/+1) at 1.76 eV; (+1/0) at 1.99 eV. That puts (+2/+1) 0.42 eV and (+1/0) 0.20 eV below HSE06's conduction-band bottom.", "At a charge of +2, it has 4 S at 2.53 Å. At a charge of +1, with one unpaired electron and 37% of the atoms' spin on one Cd, it has 6 S at 2.69 to 3.25 Å and 6 Cd at 2.92 to 3.27 Å. At a charge of 0, it has 6 S at 2.82 to 3.36 Å and 6 Cd at 2.86 to 3.13 Å.", "No run was made at a negative charge, since the search stops where PBEsol shows no level of the defect's own for more electrons, so such a state isn't ruled out.", "The charge +1 is stable by only 0.10 eV, which is within this method's error, so it may not be stable at all."]}, "run_times": {"this_property": ["Our DFT code, r²SCAN DFPT permittivity and Born charges with their ground state (8 atoms, 98 k-points, 300-point k-mesh for the density and further k-points of its own for the field's response): 57 s on 4 vCPUs (AMD EPYC).", "Our DFT code, RPA@r²SCAN dielectric matrix at one q-point with its ground state (8 atoms, 4 k-points, 836 empty bands, 150 eV screening cutoff): 11 s on 16 vCPUs (AMD EPYC).", "Our DFT code, DD-RSH-CAM single point (8 atoms, 72 k-points): 35 s on 16 vCPUs (AMD EPYC).", "Our DFT code, r²SCAN single point, 2 runs (8 atoms): 5 s (72 k-points) and 13 s (243 k-points) on 4 vCPUs (AMD EPYC).", "Our DFT code, r²SCAN single point with band energies, 3 runs (8 atoms): from 8 s (72 k-points, bands at 46 k-points) to 10 s (147 k-points, bands at 4 k-points) on 4 vCPUs (AMD EPYC), summing to 27 s.", "Our DFT code, HSE06 single point (8 atoms, 72 k-points): 27 s on 16 vCPUs (AMD EPYC).", "Our DFT code, r²SCAN DFPT Γ-point phonons, permittivity and Born charges with their ground state (8 atoms, 98 k-points, 300-point k-mesh for the density and further k-points of its own for the field's response): 65 s on 16 vCPUs (AMD EPYC).", "pydefect, finite-size charge corrections, 10 runs: 2 to 3 s each on 4 vCPUs, summing to 24 s.", "Its runs, timed or not, include those on the perfect crystal, and the semilocal search for the defect's structures."]}}